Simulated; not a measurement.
{"formula": "AgInGeTe4", "space_group": "I-4", "property": "point defect", "of": {"defect": "Cr on In's site"}, "method": {"name": "r²SCAN+rVV10 supercell at one k-point, searched from several starting structures in PBEsol, corrected for its size, and set against HSE06's band edges", "program": "VASP 6.6.1, with our DFT code for the band edges and the permittivity, and pydefect 0.10.1 for the correction", "known_error": "Twenty-nine levels of Ti to Cu, nearly all in tetrahedral semiconductors, were 0.2 eV from measured ones on average, but both in gaps of over 3.5 eV were 0.8 too high; formation energies were 0.5 eV off for Schottky and Frenkel pairs, nearly all in halides, and a like calculation of neutral oxygen vacancies was 0.8 eV off."}, "notes": ["Charges from +3 to −3 were calculated, in a supercell of 56 atoms whose images lie 12.3 Å apart. There, at one mean-value k-point, away from Γ, VASP relaxed 39 defect structures with PBEsol, and then, with r²SCAN+rVV10, the best at each charge that the defect held. A relaxation stops, often at its first step in the second functional, once it is predicted to gain under 4 meV more in the first or 8 meV in the second, and that gain is counted. One that runs out of steps may have up to 50 meV left. The size correction (after Kumagai and Oba) uses a static permittivity of 13.3 to 14.3 by axis.", "The remaining notes are on the crystal's structure and ground state.", "r²SCAN+rVV10 puts Cu's and Ag's filled d levels too high, so such a compound's gap is typically 0.6 to 1.1 eV too narrow, and can close.", "With spin–orbit coupling a gap in r²SCAN+rVV10 is usually too narrow, so it needn't be nearer the real one than the gap without."], "caution": "Some of these results are doubtful; see the notes after them.", "structure": {"cell": {"a": 6.145, "c": 11.901}, "sites": [["Ag", "2a", 0, 0, 0], ["In", "2c", 0, 0.5, 0.25], ["Ge", "2b", 0, 0, 0.5], ["Te", "8g", 0.2054, 0.2677, 0.6329]], "relaxed_in": "r²SCAN+rVV10", "starting_structure": "a guess, made by putting other elements into another crystal's structure, and relaxing or resizing it with learned potentials"}, "values": {"host_band_gap_eV": 1.35, "stable_charges": [1, 0, -1, -2], "transition_levels": [{"charges": "+1/0", "above_valence_band_eV": 0.18, "below_conduction_band_eV": 1.17}, {"charges": "0/-1", "above_valence_band_eV": 0.7, "below_conduction_band_eV": 0.65}, {"charges": "-1/-2", "above_valence_band_eV": 1.27, "below_conduction_band_eV": 0.08}], "formation_energy_with_fermi_level_at_valence_band_top_eV": {"+2": 1.43, "+1": 1.02, "0": 1.2, "-1": 1.9, "-2": 3.16}, "formation_energy_with_fermi_level_in_mid_gap_eV": 1.2, "growth_for_these_energies": {"favours_the_defect": "most", "chemical_potentials_from_elements_at_0_K_eV": {"Cr": -1.34, "In": -1.25}, "in_equilibrium_with": ["elemental Te", "solid Ag₂Te from the Materials Project", "solid CrGeTe₃ from the Materials Project"]}, "unpaired_electrons": {"+1": 2, "0": 3, "-1": 4, "-2": 5}, "capture_of_a_carrier": {"charge_before": -1, "captures": "hole", "zero_phonon_line_eV": 0.7, "relaxation_energy_eV": 0.11, "mean_phonon_energy_meV": 14, "huang_rhys_factor": 7.7, "classical_barrier_to_nonradiative_capture_eV": 0.81, "emission_peak_if_radiative_eV": 0.59, "emission_width_at_300_K_eV": 0.18}}, "ground_state": {"method": "r²SCAN+rVV10", "program": "our DFT code", "energy_above_hull_meV_per_atom": 0, "magnetic_order": "none"}, "notes_on_the_results": {"notes": ["Aligned by the mean electrostatic potential, HSE06's valence-band top lies 0.22 eV below r²SCAN+rVV10's, and its conduction-band bottom 0.20 eV above r²SCAN+rVV10's, whose gap is 0.93 eV with the supercell's settings. These values leave out spin–orbit coupling, which narrows the ground state's gap by 0.24 eV. Unless it is said below, a deep level stays put while those edges move, so its depth changes by that edge's shift.", "At a charge of +1, with two unpaired electrons and 72% of the atoms' spin on one Cr, it has 4 Te at 2.61 Å, where In had 4 Te at 2.82 Å. At a charge of 0, with three unpaired electrons and 82% of the atoms' spin on one Cr, it has 4 Te at 2.64 to 2.67 Å, where In had 4 Te at 2.82 Å. At a charge of −1, with four unpaired electrons and 90% of the atoms' spin on one Cr, it has 4 Te at 2.68 to 2.73 Å, where In had 4 Te at 2.82 Å. At a charge of −2, with five unpaired electrons and 87% of the atoms' spin on one Cr, it has 4 Te at 2.71 Å, where In had 4 Te at 2.82 Å.", "At a charge of −1 the defect can capture a hole from the valence-band top, which frees 0.70 eV. The atoms then move, by 3.8 amu^½ Å in mass-weighted distance, and give 0.11 eV to phonons, so the emission peaks at 0.59 eV. Of that relaxation, 0.02 eV is the correction for the cell's size, mostly for the ions' polarisation beyond it. The motion and its forces are only those within the cell. By the forces that set off that motion, the phonons' mean energy is 14 meV, and so the Huang–Rhys factor is 7.7. That makes the band 0.09 eV wide at half its height in the cold, and 0.18 eV at 300 K. The two states' parabolas cross 0.81 eV up, which is the classical barrier to capture without light. Any error in HSE06's gap passes into these energies. Stiff modes rule the phonons' mean energy, so the Huang–Rhys factor is a lower bound. This isn't the light of a transition within Cr's own d or f shells, which wasn't calculated. In our tests in GaN, this method's emission peaks were 0.15 to 0.9 eV too low.", "Where Cr has a partly filled d or f shell, its levels are less sure, since r²SCAN misplaces such a shell. That near the conduction-band bottom, and at so high a charge, (−1/−2) may not lie in the gap at all, given the error of the correction for the cell's size.", "With the Fermi level at the valence-band top, the formation energy is 2.87 eV at a charge of +3. By these runs that charge is never stable, and in a larger cell the defect may not keep it.", "At a charge of +2, where it isn't stable, the last carriers may be the band's own, which only so small a cell holds near the defect. The level (+1/0) lies inside r²SCAN's own valence band, and would leave the gap if it moved with that edge to HSE06's. The level (−1/−2) lies inside r²SCAN's own conduction band, and would leave the gap if it moved with that edge to HSE06's. Only the nearest neighbours are listed, so longer bonds may be left out."]}, "run_times": {"this_property": ["Our DFT code, r²SCAN single point, 2 runs (7 atoms): 10 s (4×4×4 k-mesh) and 28 s (200 k-points) on 4 vCPUs (AMD EPYC).", "Our DFT code, r²SCAN single point with band energies, 2 runs (7 atoms, 5×5×5 k-mesh): 14 s (bands at 6 k-points) and 27 s (bands at 87 k-points) on 4 vCPUs (AMD EPYC).", "Our DFT code, HSE06 single point with band energies (7 atoms, 75 k-points, bands at 2 k-points): 72 s on 16 vCPUs (AMD EPYC).", "Our DFT code, HSE06 single point (7 atoms, 75 k-points): 80 s on 16 vCPUs (AMD EPYC).", "Our DFT code, r²SCAN single point with band energies (7 atoms, 75 k-points, bands at 4 k-points): 8 s on 4 vCPUs (AMD EPYC).", "Our DFT code, r²SCAN DFPT Γ-point phonons, permittivity and Born charges with their ground state (7 atoms, 5×5×5 k-mesh, 7×7×7 k-mesh for the density and further k-points of its own for the field's response): 2.8 min on 16 vCPUs (AMD EPYC).", "pydefect, finite-size charge corrections, 42 runs: 2 to 4 s each on 4 vCPUs, summing to 99 s.", "Its runs, timed or not, include those on the perfect crystal, and any on an element, but not those behind its hull of competing phases."]}}